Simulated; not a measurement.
{"formula": "CuNbF6", "space_group": "R-3", "property": "infrared spectrum", "method": {"name": "r²SCAN, from the harmonic vibrations at Γ and the Born charges", "program": "dft", "known_error": "In our tests of r²SCAN on 200 measured infrared and Raman lines of 41 crystals, half of the frequencies were within 1.6% and nine in ten within 7%, soft ones worst, but no intensity was compared with a measurement."}, "notes": ["By symmetry, the optical modes are 3Ag + 3Eg, seen in Raman spectra alone; and 4Au + 4Eu, seen in infrared spectra alone.", "Only a few kinds of bond are examined in naming a mode's motion, so it may also stretch others.", "The lines are at their harmonic, transverse frequencies. Stability away from Γ wasn't calculated. Intensities are areas, averaged over directions and for a mole of the formula as it's written. A relative one has the largest as 100, and is null where symmetry forbids the line. Brackets give the direction of the field that is absorbed. Only the main shares of the kinetic energy are given.", "The remaining notes are on the crystal's structure and ground state.", "r²SCAN puts Cu's and Ag's filled d levels too high, so such a compound's gap is typically 1 to 2 eV too narrow, and can close."], "values": {"infrared_active_lines": 8, "strongest_line_cm-1": 555, "its_intensity_km_per_mol": 1708, "total_intensity_km_per_mol": 3289, "highest_polar_longitudinal_frequency_cm-1": 626, "lines": [{"frequency_cm-1": 92, "symmetry": "Eg", "relative_intensity": null, "raman_active": true, "kinetic_energy": "F 100%"}, {"frequency_cm-1": 94, "symmetry": "Eu (⊥ c)", "relative_intensity": 2, "raman_active": false, "kinetic_energy": "F 72%, Cu 27%"}, {"frequency_cm-1": 102, "symmetry": "Au (∥ c)", "relative_intensity": 2, "raman_active": false, "kinetic_energy": "Cu 54%, F 45%"}, {"frequency_cm-1": 139, "symmetry": "Eu (⊥ c)", "relative_intensity": 5, "raman_active": false, "kinetic_energy": "F 44%, Cu 39%, Nb 17%"}, {"frequency_cm-1": 171, "symmetry": "Ag", "relative_intensity": null, "raman_active": true, "kinetic_energy": "F 100%"}, {"frequency_cm-1": 186, "symmetry": "Au (∥ c)", "relative_intensity": 10, "raman_active": false, "kinetic_energy": "F 82%, Nb 18%"}, {"frequency_cm-1": 239, "symmetry": "Au (∥ c)", "relative_intensity": 0, "raman_active": false, "kinetic_energy": "F 57%, Cu 22%, Nb 20%"}, {"frequency_cm-1": 249, "symmetry": "Eu (⊥ c)", "relative_intensity": 17, "raman_active": false, "kinetic_energy": "F 66%, Nb 24%"}, {"frequency_cm-1": 258, "symmetry": "Eg", "relative_intensity": null, "raman_active": true, "kinetic_energy": "F 100%"}, {"frequency_cm-1": 264, "symmetry": "Ag", "relative_intensity": null, "raman_active": true, "kinetic_energy": "F 100%"}, {"frequency_cm-1": 510, "symmetry": "Eg", "relative_intensity": null, "raman_active": true, "kinetic_energy": "F 100%", "motion": "stretches Nb–F"}, {"frequency_cm-1": 555, "symmetry": "Eu (⊥ c)", "relative_intensity": 100, "raman_active": false, "kinetic_energy": "F 76%, Nb 24%", "motion": "stretches Nb–F"}, {"frequency_cm-1": 570, "symmetry": "Au (∥ c)", "relative_intensity": 56, "raman_active": false, "kinetic_energy": "F 73%, Nb 27%", "motion": "stretches Nb–F"}, {"frequency_cm-1": 608, "symmetry": "Ag", "relative_intensity": null, "raman_active": true, "kinetic_energy": "F 100%", "motion": "stretches Nb–F"}]}, "structure": {"cell": {"a": 5.155, "c": 14.287}, "sites": [["Cu", "3a", 0, 0, 0], ["Nb", "3b", 0, 0, 0.5], ["F", "18f", 0.0191, 0.3756, 0.245]], "relaxed_in": "r²SCAN", "starting_structure": "a calculated one, made by putting other elements into a structure from the Materials Project or the Crystallography Open Database and relaxing it with the learned potential PET-OMat"}, "ground_state": {"method": "r²SCAN", "program": "dft", "energy_above_hull_meV_per_atom": 24, "magnetic_order": "none"}, "notes_on_the_results": {"notes": ["The Born charges, as means over directions and each element's atoms, are 0.71 for Cu, 6.54 for Nb and −1.21 for F. A line's dipole needn't follow from the mean Born charges, since their principal values run from −2.31 to −0.62 for F."]}, "run_times": {"this_property": ["r²SCAN DFPT Γ-point phonons, permittivity and Born charges with their ground state (8 atoms, 6×6×6 k-mesh, further k-points of its own for the field's response): 28 s on 16 vCPUs (Intel Xeon)."]}}